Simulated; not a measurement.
{"series": "Permittivity and gap: rutile TiO₂ with 2 Ga for Ti and 1 O vacancy in 8 formula units, in the lowest arrangement found, as a (hkl) film at −2% biaxial strain", "what_changes": "the film's plane", "about": "These values are gathered from the members' own records, and the series may have further members that aren't given here. A pair of members is compared in the methods that have both. The methods disagree on it if two put it in opposite orders, each by more than any stated margin, and it's otherwise too close to tell if one is within that margin. Signs are counted likewise. A percentage is null where the mean size is within the margin. Agreement between methods doesn't show that they're right.", "quantities": [{"quantity": "1000 over the static permittivity normal to the film", "methods_and_checks": ["DFT in VASP at 0 K, in small ordered cells, from structures that the learned potential PET-MAD proposed. Each functional has its own relaxations. A ferroelectric cell's permittivity is that of one frozen domain. So a dopant or strain that makes it more polar can lower it here, and yet raise it at room temperature, by bringing the Curie point nearer. No such permittivity has a check against measurements. Of the checks against measurements that bear on such cells, r²SCAN+rVV10 passed 1 and missed 4, as the members' records say. It missed the check of changes with doping and alloying. A doped cell is one arrangement in one shape of cell, either of which can decide the sign of a change. Undoped rutile TiO₂ is much too soft here. Its permittivity in r²SCAN+rVV10 is about 270 along a and 440 along c, against a measured 90 and 167 at room temperature, and 115 and 251 at 4 K (Samara and Peercy). So it probably turns polar too readily with strain or dopants. In PBEsol even the stress-free crystal distorts, by its vibration at (½, ½, ¼), which the real one doesn't."], "members": [{"note": "As the cell repeats, its added Ga atoms form endless rows of sites under 4.7 Å apart. By formal charges, its ions' shifts give a polarisation in µC/cm² of 12.3 in r²SCAN+rVV10, 13.6 in PBEsol and 12.8 in the LDA. Its own record lists a doubt.", "r²SCAN+rVV10": 18.6, "PBEsol": 17.1, "LDA": 19.2}, {"note": "As the cell repeats, its added Ga atoms form endless rows of sites under 4.7 Å apart. By formal charges, its ions' shifts give a polarisation in µC/cm² of 14.3 in r²SCAN+rVV10, 14.1 in PBEsol and 15.1 in the LDA. Its own record lists a doubt.", "r²SCAN+rVV10": 8.4, "PBEsol": 7.6, "LDA": 7.7}]}, {"quantity": "1000 over the mean static permittivity", "methods_and_checks": ["DFT in VASP at 0 K, in small ordered cells, from structures that the learned potential PET-MAD proposed. Each functional has its own relaxations. A ferroelectric cell's permittivity is that of one frozen domain. So a dopant or strain that makes it more polar can lower it here, and yet raise it at room temperature, by bringing the Curie point nearer. No such permittivity has a check against measurements. Of the checks against measurements that bear on such cells, r²SCAN+rVV10 passed 1 and missed 4, as the members' records say. It missed the check of changes with doping and alloying. A doped cell is one arrangement in one shape of cell, either of which can decide the sign of a change. Undoped rutile TiO₂ is much too soft here. Its permittivity in r²SCAN+rVV10 is about 270 along a and 440 along c, against a measured 90 and 167 at room temperature, and 115 and 251 at 4 K (Samara and Peercy). So it probably turns polar too readily with strain or dopants. In PBEsol even the stress-free crystal distorts, by its vibration at (½, ½, ¼), which the real one doesn't."], "members": [{"note": "As the cell repeats, its added Ga atoms form endless rows of sites under 4.7 Å apart. By formal charges, its ions' shifts give a polarisation in µC/cm² of 12.3 in r²SCAN+rVV10, 13.6 in PBEsol and 12.8 in the LDA. Its own record lists a doubt.", "r²SCAN+rVV10": 9.4, "PBEsol": 11.7}, {"note": "As the cell repeats, its added Ga atoms form endless rows of sites under 4.7 Å apart. By formal charges, its ions' shifts give a polarisation in µC/cm² of 14.3 in r²SCAN+rVV10, 14.1 in PBEsol and 15.1 in the LDA. Its own record lists a doubt.", "r²SCAN+rVV10": 15.5, "PBEsol": 14.2, "LDA": 14.7}]}, {"quantity": "the permittivity between fields of ±1 MV/cm normal to the film", "methods_and_checks": ["DFT in VASP at 0 K, in small ordered cells, from structures that the learned potential PET-MAD proposed. Each functional has its own relaxations. Of the checks against measurements that bear on such cells, r²SCAN+rVV10 passed none and missed 1, as the members' records say. A doped cell is one arrangement in one shape of cell, either of which can decide the sign of a change."], "members": [{"note": "As the cell repeats, its added Ga atoms form endless rows of sites under 4.7 Å apart. Its own record lists a doubt.", "r²SCAN+rVV10": 53.9, "PBEsol": 58.4, "LDA": 52.0}, {"note": "As the cell repeats, its added Ga atoms form endless rows of sites under 4.7 Å apart. The field switches it in PBEsol. Its own record lists a doubt.", "r²SCAN+rVV10": 111.0, "PBEsol": 137.0, "LDA": 109.0}]}, {"quantity": "the gap, in eV", "methods_and_checks": ["DFT in VASP at 0 K, in small ordered cells, from structures that the learned potential PET-MAD proposed. Each functional has its own relaxations, but for the hybrids and any G₀W₀, which are on the r²SCAN+rVV10 structures. Of the checks against measurements that bear on such cells, HSE06 passed 1 and missed none, as the members' records say. A doped cell is one arrangement in one shape of cell, either of which can decide the sign of a change."], "members": [{"note": "As the cell repeats, its added Ga atoms form endless rows of sites under 4.7 Å apart. Its own record lists a doubt.", "r²SCAN+rVV10": 2.44, "PBEsol": 2.04, "LDA": 2.02, "HSE06": 3.69, "dielectric-dependent hybrid": 3.51}, {"note": "As the cell repeats, its added Ga atoms form endless rows of sites under 4.7 Å apart. Its own record lists a doubt.", "r²SCAN+rVV10": 2.52, "PBEsol": 2.12, "LDA": 2.09, "HSE06": 3.79, "dielectric-dependent hybrid": 3.67}]}]}